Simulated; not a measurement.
{"formula": "ThNI", "space_group": "P4/nmm", "property": "dielectric response", "method": {"name": "r²SCAN perturbation theory for the field, and r²SCAN+rVV10 finite displacements for the vibrations, at 0 K", "program": "dft", "known_error": "In our tests against measurements, in r²SCAN, electronic permittivities of main-group and closed-shell compounds were typically 4% too high (65 crystals), and static ones under 20 were 4% off (85, mostly measured at room temperature)."}, "notes": ["The indices and the reflectance, at normal incidence, hold well below the gap and above the vibrations, and the polarisability is by Clausius and Mossotti's relation. A single permittivity is a mean over directions, and the single index and the reflectance follow from the mean electronic permittivity. The principal indices are listed lowest first, and the birefringence is their spread.", "Tensors have x along a and y in the plane of a and b, and a Born tensor is that of the atom at its site's listed position, with a row for each direction of the field.", "The listed frequencies are harmonic, at Γ and transverse, with each degenerate set given once. Stability away from Γ wasn't calculated.", "The values leave out spin–orbit coupling.", "The remaining notes are on the crystal's structure and ground state.", "The gap in r²SCAN+rVV10 is typically 20 to 30% too narrow, by our tests.", "With spin–orbit coupling a gap in r²SCAN+rVV10 is usually too narrow, so it needn't be nearer the real one than the gap without."], "values": {"static_permittivity": 16.7, "electronic_permittivity": 5.7, "ionic_permittivity": 11.0, "refractive_index": 2.39, "principal_refractive_indices": [2.213, 2.469, 2.469], "birefringence": 0.256, "reflectance_below_the_gap": 0.168, "electronic_polarisability_Å3_per_formula_unit": 11.4, "static_permittivity_tensor": [[21.7, 0, 0], [0, 21.7, 0], [0, 0, 6.91]], "electronic_permittivity_tensor": [[6.1, 0, 0], [0, 6.1, 0], [0, 0, 4.9]], "born_charges_e": [{"site": "Th", "mean": 5.14, "tensor": [[6.04, 0, 0], [0, 6.04, 0], [0, 0, 3.34]]}, {"site": "N", "mean": -3.76, "tensor": [[-4.46, 0, 0], [0, -4.46, 0], [0, 0, -2.37]]}, {"site": "I", "mean": -1.38, "tensor": [[-1.58, 0, 0], [0, -1.58, 0], [0, 0, -0.97]]}], "infrared_active_frequencies_cm-1": [63, 98, 365, 571], "permittivity_that_each_adds": [5.52, 0.39, 4.86, 0.28], "other_optical_frequencies_cm-1": [63, 93, 116, 180, 376, 539], "highest_polar_longitudinal_frequency_cm-1": 619}, "structure": {"origin_choice": 2, "cell": {"a": 4.108, "c": 9.268}, "sites": [["Th", "2c", 0.25, 0.25, 0.1227], ["N", "2a", 0.75, 0.25, 0], ["I", "2c", 0.25, 0.25, 0.6643]], "relaxed_in": "r²SCAN+rVV10", "starting_structure": "a calculated one from the Materials Project"}, "ground_state": {"method": "r²SCAN+rVV10", "program": "dft", "energy_above_hull_meV_per_atom": 0, "magnetic_order": "none"}, "notes_on_the_results": {"notes": ["Of the 11.0 that the ions add to the mean permittivity, 5.52 comes from the vibration at 63 cm⁻¹ (kinetic energy 66% I and 33% Th) and 4.86 from that at 365 cm⁻¹ (95% N). The polar vibrations' mean frequency, weighted by what each adds and taken over inverse squares, is 87 cm⁻¹.", "The lowest optical vibration's kinetic energy is 99% I, and the highest one's 95% N.", "The structure's symmetry forbids piezoelectricity."]}, "run_times": {"this_property": ["r²SCAN+rVV10 finite-difference Γ-point phonons with their ground state (6 atoms, 64 k-points): 24 s on 16 vCPUs (AMD EPYC).", "r²SCAN DFPT permittivity and Born charges with their ground state (6 atoms, 64 k-points, further k-points of its own for the field's response): 27 s on 4 vCPUs (AMD EPYC).", "Together these used 8.2 vCPU-minutes."]}}